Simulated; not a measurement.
{"formula": "La2NiPtP2", "space_group": "P-6m2", "property": "phonon-limited electrical resistivity", "method": {"name": "An attempt at harmonic phonons and their coupling to the electrons by linear response in PBEsol, with spin–orbit coupling", "program": "dft", "known_error": "In our tests on 16 heavy metals it gave 0.6 to 1.3 times the measured resistivities, and typically 0.85 times."}, "notes": ["The second relaxation has no spin–orbit coupling.", "It's in PBEsol since we don't run r²SCAN's linear response with spin–orbit coupling."], "values": {"resistivity_300K_microohm_cm": null}, "structure": {"cell": {"a": 4.122, "c": 8.273}, "sites": [["La", "2g", 0, 0, 0.2424], ["Ni", "1c", "1/3", "2/3", 0], ["Pt", "1f", "2/3", "1/3", 0.5], ["P", "1d", "1/3", "2/3", 0.5], ["P", "1e", "2/3", "1/3", 0]], "relaxed_in": "r²SCAN", "starting_structure": "a calculated one from the Open Quantum Materials Database"}, "ground_state": {"method": "r²SCAN", "program": "dft", "energy_above_hull_meV_per_atom": 17, "magnetic_order": "none"}, "notes_on_the_results": {"notes": ["No value is given. In PBEsol it has an imaginary harmonic phonon, of 4.9i meV at Γ. The crystal may distort, or be held by its atoms' own motion, or the functional may be wrong. A mode this small can also come from too few k-points. In that phonon, P has 81% of the atoms' mean square displacement and Pt 15%. That displacement is 100% along c. Of the mean square motion between P and its nearest neighbours (Pt and Ni), nearly all is across the bonds. For the linear response, the crystal was first relaxed again in PBEsol, where its volume is 3.1% smaller."]}, "run_times": {"this_property": ["PBEsol single point, 2 runs (6 atoms): 5 s (108 k-points) and 12 s (864 k-points) on 4 vCPUs (Intel Xeon).", "PBEsol relaxation, 2 runs (6 atoms, 5 steps): 19 s (405 k-points) and 23 s (864 k-points) on 4 vCPUs (Intel Xeon).", "PBEsol+SOC DFPT electron–phonon coupling with its ground state, Boltzmann resistivity and Eliashberg equations, stopped early after an imaginary phonon (6 atoms, 486 k-points, 18-point q-mesh): 5.5 min on 60 vCPUs (Intel Xeon).", "Together these used 5.5 vCPU-hours."]}}